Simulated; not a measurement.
{"series": "As on Ga's site in different crystals, at a charge of 0, as a scatterer of heat", "what_changes": "the host, in order of its own conductivity", "about": "These values are gathered from the members' own records, and the series may have further members that aren't given here. A pair of members is compared in the methods that have both. The methods disagree on it if two put it in opposite orders, each by more than any stated margin, and it's otherwise too close to tell if one is within that margin. Signs are counted likewise. A percentage is null where the mean size is within the margin. Agreement between methods doesn't show that they're right.", "quantities": [{"quantity": "the thermal resistivity that 1e20 defects per cm³ add at 300 K, in m K/kW", "methods_and_checks": ["Each value is from VASP's force constants in that method, our T-matrix for one defect, and phono3py's Boltzmann equation, with our own sum over the three lowest branches. HSE06 and PBEsol take part of their force constants from r²SCAN, so the three aren't independent. Scattering by free carriers is left out, and for dopants that give them the measured added resistivity is typically four times r²SCAN's. For other impurities r²SCAN's is typically off by a factor of 1.6, either way. Both missed our pass mark of 1.5. Defects nearly always lower the conductivity, so the tally of signs says little here."], "members": [{"member": "α-Ga2O3", "r²SCAN": 9.65, "HSE06": 12.3, "PBEsol": 5.37}, {"member": "β-Ga2O3", "note": "It's at 4i (0.3412, 0, 0.1853).", "r²SCAN": 6.58, "HSE06": 6.91, "PBEsol": 5.72}, {"member": "ordered InGaZnO4", "note": "It's rough in r²SCAN, for a reason that its own record gives.", "r²SCAN": 18.4, "HSE06": 17.0, "PBEsol": 14.5}, {"member": "GaP", "note": "It's rough in HSE06 and PBEsol, for a reason that its own record gives.", "r²SCAN": 27.5, "HSE06": 27.5, "PBEsol": 25.2}, {"member": "GaN", "r²SCAN": 4.82, "HSE06": 4.65, "PBEsol": 5.67}], "agreement": {"all methods": {"on_each_member's_sign": {"agree": 5, "disagree": 0}, "on_each_pair's_order": {"agree": 8, "disagree": 2}}, "HSE06 against r²SCAN": {"on_each_member's_sign": {"agree": 5, "disagree": 0}, "on_each_pair's_order": {"agree": 10, "disagree": 0}, "mean_difference": 0.282, "mean_absolute_difference_as_percent_of_the_mean_size": 6.8, "mean_absolute_difference_in_changes_between_members_as_percent_of_their_mean_size": 15.0}, "PBEsol against r²SCAN": {"on_each_member's_sign": {"agree": 5, "disagree": 0}, "on_each_pair's_order": {"agree": 8, "disagree": 2}, "mean_difference": -2.1, "mean_absolute_difference_as_percent_of_the_mean_size": 18.2, "mean_absolute_difference_in_changes_between_members_as_percent_of_their_mean_size": 23.3}}}, {"quantity": "the fall in the conductivity, as a mean over directions, at 300 K with 1e20 defects per cm³, in per cent", "methods_and_checks": ["Each value is from VASP's force constants in that method, our T-matrix for one defect, and phono3py's Boltzmann equation, with our own sum over the three lowest branches. HSE06 and PBEsol take part of their force constants from r²SCAN, so the three aren't independent. Scattering by free carriers is left out, and for dopants that give them the measured added resistivity is typically four times r²SCAN's. For other impurities r²SCAN's is typically off by a factor of 1.6, either way. Both missed our pass mark of 1.5. Defects nearly always lower the conductivity, so the tally of signs says little here."], "members": [{"member": "α-Ga2O3", "r²SCAN": 13.5, "HSE06": 15.1, "PBEsol": 7.5}, {"member": "β-Ga2O3", "note": "It's at 4i (0.3412, 0, 0.1853).", "r²SCAN": 11.1, "HSE06": 10.2, "PBEsol": 9.0}, {"member": "ordered InGaZnO4", "note": "It's rough in r²SCAN, for a reason that its own record gives.", "r²SCAN": 31.2, "HSE06": 30.2, "PBEsol": 25.3}, {"member": "GaP", "note": "It's rough in HSE06 and PBEsol, for a reason that its own record gives.", "r²SCAN": 73.8, "HSE06": 75.7, "PBEsol": 71.2}, {"member": "GaN", "r²SCAN": 53.3, "HSE06": 52.2, "PBEsol": 55.6}], "agreement": {"margin": 1.0, "all methods": {"on_each_member's_sign": {"agree": 5, "disagree": 0}, "on_each_pair's_order": {"agree": 9, "disagree": 1}}, "HSE06 against r²SCAN": {"on_each_member's_sign": {"agree": 5, "disagree": 0}, "on_each_pair's_order": {"agree": 10, "disagree": 0}, "mean_difference": 0.1, "mean_absolute_difference_as_percent_of_the_mean_size": 3.6, "mean_absolute_difference_in_changes_between_members_as_percent_of_their_mean_size": 5.2}, "PBEsol against r²SCAN": {"on_each_member's_sign": {"agree": 5, "disagree": 0}, "on_each_pair's_order": {"agree": 9, "disagree": 1}, "mean_difference": -2.86, "mean_absolute_difference_as_percent_of_the_mean_size": 10.3, "mean_absolute_difference_in_changes_between_members_as_percent_of_their_mean_size": 12.3}}}, {"quantity": "the guest's mean stiffness against being moved alone, as a change in per cent from that of the atom that it replaces", "methods_and_checks": ["Each value is from VASP's force constants in that method, our T-matrix for one defect, and phono3py's Boltzmann equation, with our own sum over the three lowest branches. HSE06 and PBEsol take part of their force constants from r²SCAN, so the three aren't independent. Scattering by free carriers is left out, and for dopants that give them the measured added resistivity is typically four times r²SCAN's. For other impurities r²SCAN's is typically off by a factor of 1.6, either way. Both missed our pass mark of 1.5."], "members": [{"member": "α-Ga2O3", "r²SCAN": -23.0, "HSE06": -15.0, "PBEsol": -14.0}, {"member": "β-Ga2O3", "note": "It's at 4i (0.3412, 0, 0.1853).", "r²SCAN": -5.0, "HSE06": 9.0, "PBEsol": -3.0}, {"member": "ordered InGaZnO4", "note": "It's rough in r²SCAN, for a reason that its own record gives.", "r²SCAN": -27.0, "HSE06": -16.0, "PBEsol": -23.0}, {"member": "GaP", "note": "It's rough in HSE06 and PBEsol, for a reason that its own record gives.", "r²SCAN": -21.0, "HSE06": -17.0, "PBEsol": -18.0}, {"member": "GaN", "r²SCAN": -9.0, "HSE06": -2.0, "PBEsol": -13.0}], "agreement": {"margin": 2.0, "all methods": {"on_each_member's_sign": {"agree": 3, "disagree": 1, "too_close_to_tell": 1}, "on_each_pair's_order": {"agree": 6, "disagree": 0, "too_close_to_tell": 4}}, "HSE06 against r²SCAN": {"on_each_member's_sign": {"agree": 3, "disagree": 1, "too_close_to_tell": 1}, "on_each_pair's_order": {"agree": 7, "disagree": 0, "too_close_to_tell": 3}, "mean_difference": 8.8, "mean_absolute_difference_as_percent_of_the_mean_size": 51.8, "mean_absolute_difference_in_changes_between_members_as_percent_of_their_mean_size": 41.4}, "PBEsol against r²SCAN": {"on_each_member's_sign": {"agree": 5, "disagree": 0}, "on_each_pair's_order": {"agree": 8, "disagree": 0, "too_close_to_tell": 2}, "mean_difference": 2.8, "mean_absolute_difference_as_percent_of_the_mean_size": 25.9, "mean_absolute_difference_in_changes_between_members_as_percent_of_their_mean_size": 48.3}}}]}